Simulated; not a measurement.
{"formula": "SnGeTe2", "space_group": "Pm", "property": "Raman spectrum", "method": {"name": "harmonic modes at Γ, from force constants by displacements in r²SCAN+rVV10, and Born charges and Raman tensors by perturbation theory in r²SCAN, with Placzek's formula for a powder's areas at 532 nm and 300 K, off resonance", "program": "The DFT code, with our own scripts for the modes, their symmetries and their areas", "known_error": "In our tests on 40 insulators, half of 110 measured Raman lines were met within 1.4%, and nine in ten within 7%."}, "notes": ["Strongest means of largest area. Widths aren't calculated, and a narrow line may stand taller.", "The values leave out spin–orbit coupling.", "The remaining notes are on the crystal's structure and ground state.", "With spin–orbit coupling a gap in r²SCAN+rVV10 is usually too narrow, so it needn't be nearer the real one than the gap without."], "caution": "Some of these results are doubtful; see the notes after them.", "structure": {"cell": {"a": 4.478, "b": 4.32, "c": 6.234, "beta": 92.43}, "sites": [["Sn", "1a", 0, 0, 0], ["Ge", "1b", 0.4589, 0.5, 0.5198], ["Te", "1a", 0.0429, 0, 0.4858], ["Te", "1b", 0.5253, 0.5, 0.9706]], "relaxed_in": "r²SCAN+rVV10", "starting_structure": "an ordered model of a disordered alloy, made by putting other elements into a structure from the Materials Project or the Crystallography Open Database and relaxing it with the learned potential PET-OMat"}, "values": {"lines_allowed_by_symmetry": 9, "strongest_line_cm-1": null, "strongest_line_percent_of_area": null, "strongest_line_efficiency_1e-9_per_cm_per_sr": null, "total_efficiency_1e-9_per_cm_per_sr": null, "lines": [{"frequency_cm-1": 44, "symmetry": "A″", "area_percent_of_strongest": null, "kinetic_energy_and_motion": "Te 47%, Sn 39%"}, {"frequency_cm-1": 45, "symmetry": "A′", "area_percent_of_strongest": null, "kinetic_energy_and_motion": "Te 49%, Sn 39%"}, {"frequency_cm-1": 60, "symmetry": "A′", "area_percent_of_strongest": null, "kinetic_energy_and_motion": "Sn 49%, Te 41%"}, {"frequency_cm-1": 80, "symmetry": "A″", "area_percent_of_strongest": null, "kinetic_energy_and_motion": "Ge 70%, Te 30%; stretches Ge–Te"}, {"frequency_cm-1": 80, "symmetry": "A′", "area_percent_of_strongest": null, "kinetic_energy_and_motion": "Te 67%, Sn 27%"}, {"frequency_cm-1": 92, "symmetry": "A″", "area_percent_of_strongest": null, "kinetic_energy_and_motion": "Te 66%, Sn 34%"}, {"frequency_cm-1": 109, "symmetry": "A′", "area_percent_of_strongest": null, "kinetic_energy_and_motion": "Te 72%, Sn 28%"}, {"frequency_cm-1": 115, "symmetry": "A′", "area_percent_of_strongest": null, "kinetic_energy_and_motion": "Ge 72%, Te 25%; stretches Ge–Te"}, {"frequency_cm-1": 139, "symmetry": "A′", "area_percent_of_strongest": null, "kinetic_energy_and_motion": "Ge 68%, Te 32%; stretches Ge–Te"}], "optical_modes_by_where_symmetry_allows_them": {"Raman and infrared": "6A′ + 3A″"}, "mean_electronic_permittivity": null}, "ground_state": {"method": "r²SCAN+rVV10", "program": "dft", "energy_above_hull_meV_per_atom": 34, "magnetic_order": "none"}, "notes_on_the_results": {"notes": ["In r²SCAN+rVV10 the crystal has almost no gap, so any laser would be in resonance.", "In r²SCAN+rVV10 the least direct gap is only 0.14 eV, which is too small for us to rely on the response to a field.", "In r²SCAN+rVV10 the least direct gap is only 0.14 eV, which is too small for us to rely on a response of third order. So the lines' areas, the permittivity and any longitudinal frequency are unsettled, and nothing that rests on them counts as a value.", "Its lines under 50 cm⁻¹ aren't counted among the strongest, in the shares or in the efficiencies. They lie close to the laser's own line, and their areas go nearly as the inverse square of an unsure frequency. As calculated, and in percent of the strongest line above 50 cm⁻¹, those areas are 15 at 44 and 15 at 45 cm⁻¹.", "By the unsettled areas, the line of largest area above 50 cm⁻¹, at 80 cm⁻¹ and of symmetry A′, has an efficiency of 1138399 × 10⁻⁹ per cm and steradian, and 28% of the area of all the transverse lines above 50 cm⁻¹. Together, they have 4046827 in the same unit.", "The line at 80 cm⁻¹ is 97% as strong as the strongest, so a small error could make them change places.", "A spectrum might not resolve the strongest and the line at 79.5 cm⁻¹. As one line, they would have an efficiency of 2247672 × 10⁻⁹ per cm and steradian, but only vibrations that symmetry makes equal count as one line here.", "With a least direct gap of only 0.14 eV in r²SCAN+rVV10, the Raman strengths are rough, and in our test a gap of 1.2 eV gave ZnO the wrong strongest line. They grow fast as a gap narrows, so any error in the gap shows in them, and a laser of 2.33 eV that is near the real gap, or above it, gives other strengths, by resonance.", "Polar modes are given at their transverse frequencies, with only the Raman area that is scattered within about 15 cm⁻¹ of those. Their longitudinal and oblique waves scatter at other frequencies, up to 150 cm⁻¹, and are left out of the lines, the total and the shares.", "A separate calculation of its harmonic spectrum, by frozen waves, found no imaginary mode at its own wavevectors.", "The remaining notes are on the crystal's structure and ground state.", "In r²SCAN+rVV10, a gap as narrow as this crystal's is often half the real one, or less."]}, "run_times": {"this_property": ["r²SCAN+rVV10 finite-difference Γ-point phonons with their ground state, 2 runs (4 atoms): 51 s (336 k-points) and 2.2 min (1,260 k-points) on 16 vCPUs (AMD EPYC).", "r²SCAN DFPT permittivity and Born charges with their ground state (4 atoms, 336 k-points, 1,560-point k-mesh for the density and further k-points of its own for the field's response): 3.2 min on 16 vCPUs (AMD EPYC).", "r²SCAN DFPT Raman tensors and χ⁽²⁾ with their ground state (4 atoms, 120 k-points, 1,287-point k-mesh for the density and further k-points of its own for the field's response): 26 min on 16 vCPUs (AMD EPYC).", "Together these used 8.7 vCPU-hours."]}}